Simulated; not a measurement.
{"formula": "Fe2CuAl", "space_group": "I4/mmm", "property": "relaxed structure and formation energy", "method": {"name": "r²SCAN", "program": "dft", "known_error": "On magnetic metals in our tests, it missed measured formation enthalpies by 0.08 eV per atom and volumes by 2% on average. Its competing phases and elements may have used any of our builds. Put on one zero, their energies agreed within 0.13 meV per atom in nine of ten, but about one magnetic run in fifty ended in another state."}, "notes": ["A learned potential took the relaxation's first steps, and DFT finished it. No distortion of lower symmetry was looked for, except any that an order of spins or orbitals brings, so the crystal may be unstable against one.", "The hull is built from a list of measured and predicted phases of these elements, in the same method. Most of those were relaxed by a learned potential and then loosely by DFT, which in a few left the potential's cell as it was.", "In our tests the cohesive energies of 22 transition metals missed by 0.4 eV per atom on average, and a compound carries its elements' errors in proportion.", "The states at the Fermi level are averaged over about 0.1 eV.", "The formation energy is relative to ferromagnetic bcc Fe, fcc Cu and fcc Al.", "Our list of phases has no other structure of this formula, so none was compared.", "r²SCAN puts the magnetic metals Cr, Fe and Co too low in energy beside many of their compounds, so one that has been made can seem unstable, most of all where that element is among its competing phases. In our tests, the formation energies of CoSb, Co₂P, Zr₂Co, HfCo₂, FeGe, FeSi and Cr₃Si lay about 0.1 to 0.2 eV per atom above measured ones, but those of Pt's alloys with Cr or Fe (CrPt₃, FePt, FePt₃ and Fe₃Pt) lay about as far below.", "r²SCAN can give a metal moments that are too large, or that the real one lacks, and can choose the wrong order."], "values": {"formation_energy_eV_per_atom": -0.142, "energy_above_hull_meV_per_atom": 49, "cohesive_energy_eV_per_atom": 4.35, "band_gap_eV": 0.0, "states_at_fermi_level_per_eV_per_atom": 0.34, "unenhanced_sommerfeld_coefficient_mJ_per_K2_per_mol_of_atoms": 0.81, "density_g_per_cm3": 6.91, "volume_Å3_per_atom": 12.15, "magnetic_order": "ferromagnetic", "kind_of_order_is_decided_in_this_method": true, "net_moment_μB_per_formula_unit": 5.03, "dimensions_of_bonding": 3, "is_polar": false, "nearest_neighbours_Å": {"Cu–Al": 2.5, "Fe–Fe": 2.5}, "neighbours": {"Fe": "4 Fe at 2.50 Å, 4 Cu at 2.63 Å and 4 Al at 2.63 Å [cuboctahedron]", "Cu": "4 Al at 2.50 Å and 8 Fe at 2.63 Å [cuboctahedron]", "Al": "4 Cu at 2.50 Å and 8 Fe at 2.63 Å [cuboctahedron]"}, "shortest_distances_of_other_pairs_Å": {"Cu–Cu": 3.53, "Al–Al": 3.53}, "lowest_mixture_of_other_formulas": [{"formula": "Fe3Al", "space_group": "R-3m", "share_of_atoms": 0.667, "formation_energy_eV_per_atom": -0.188, "structure_is_from": "our own calculations"}, {"formula": "Cu3Al", "space_group": "Pmmn", "share_of_atoms": 0.333, "formation_energy_eV_per_atom": -0.199, "structure_is_from": "the Materials Project"}], "energy_above_that_mixture_meV_per_atom": 49}, "measured": ["Measured on Fe2CuAl (F-43m): saturation moment per atom 0.825 μB (polycrystal, 5 K, SQUID magnetometry at 5 T)."], "structure": {"cell": {"a": 3.533, "c": 7.791}, "sites": [["Fe", "4d", 0, 0.5, 0.25], ["Cu", "2a", 0, 0, 0], ["Al", "2b", 0, 0, 0.5]], "relaxed_in": "r²SCAN", "before_relaxation": {"source": "a calculated one from the Alexandria database", "space_group": "I4/mmm", "cell": {"a": 3.574, "c": 7.644}, "sites": [["Fe", "4d", 0, 0.5, 0.25], ["Cu", "2a", 0, 0, 0], ["Al", "2b", 0, 0, 0.5]]}}, "run_times": {"relaxation_and_ground_state": ["The learned potential PET-OMat, first guess at the structure, which DFT may not use (4 atoms): 9 s on 4 vCPUs (AMD EPYC).", "r²SCAN single point, 14 runs: from 5 s (4 atoms, 200 k-points, spin-polarised) to 27 s (8 atoms, 968 k-points, spin-polarised) on 4 vCPUs (AMD EPYC), summing to 3.0 min.", "r²SCAN single point, 2 runs (16 atoms, spin-polarised): 14 s (216 k-points, light settings) and 27 s (484 k-points) on 16 vCPUs (AMD EPYC).", "r²SCAN relaxation (4 atoms, 864 k-points, spin-polarised, 6 steps): 16 s on 4 vCPUs (AMD EPYC).", "r²SCAN relaxation, 4 runs (spin-polarised): from 8 s (4 atoms, 4,500 k-points, 5 steps) to 14 s (8 atoms, 384 k-points, 8 steps) on 16 vCPUs (AMD EPYC), summing to 47 s.", "r²SCAN single point with band energies (4 atoms, 4,500 k-points, bands at 391 k-points, spin-polarised): 15 s on 16 vCPUs (AMD EPYC).", "Together these used 41 vCPU-minutes."]}}